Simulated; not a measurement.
{"formula": "CdSnF6", "space_group": "R-3", "property": "point defect", "of": {"defect": "F vacancy"}, "method": {"name": "r²SCAN supercell at one k-point, searched from several starting structures in PBEsol, corrected for its size, and set against HSE06's band edges", "program": "VASP 6.6.1, with our DFT code for the band edges and the permittivity, and pydefect 0.10.1 for the correction", "known_error": "Seven anion vacancies' levels were 0.6 eV from measured ones on average; formation energies were 0.5 eV off for Schottky and Frenkel pairs, nearly all in halides, and a like calculation of neutral oxygen vacancies was 0.8 eV off."}, "notes": ["Charges from +1 to −1 were calculated, in a supercell of 48 atoms whose images lie 9.5 Å apart. There, at one mean-value k-point, away from Γ, VASP relaxed seven defect structures with PBEsol, and then, with r²SCAN, the best at each charge that the defect held. A relaxation stops, often at its first step in the second functional, once it is predicted to gain under 4 meV more in the first or 8 meV in the second, and that gain is counted. One that runs out of steps may have up to 50 meV left. The size correction (after Kumagai and Oba) uses a static permittivity of 5.4 to 6.0 by axis.", "The remaining notes are on the crystal's structure and ground state.", "The gap of a halide in r²SCAN is typically 25 to 35% too narrow, by our tests."], "caution": "Some of these results are doubtful; see the notes after them.", "values": {"host_band_gap_eV": 6.25, "stable_charges": [1, -1], "transition_levels": [{"charges": "+1/-1", "above_valence_band_eV": 4.82, "below_conduction_band_eV": 1.44}], "formation_energy_with_fermi_level_at_valence_band_top_eV": {"+1": -3.23, "0": 1.71, "-1": 6.41}, "formation_energy_with_fermi_level_in_mid_gap_eV": -0.1, "growth_for_these_energies": {"favours_the_defect": "most", "chemical_potentials_from_elements_at_0_K_eV": {"F": -3.19}, "in_equilibrium_with": ["solid CdF₂ from the Materials Project", "solid Sn₃F₈ from the Materials Project"]}, "opposite_growth": {"chemical_potentials_from_elements_at_0_K_eV": {"F": -1.09}, "in_equilibrium_with": ["F₂ gas at 1000 K and 1 bar"], "adds_to_formation_energy_eV": 2.1}, "capture_of_a_carrier": {"charge_before": -1, "captures": "hole", "zero_phonon_line_eV": 4.7, "relaxation_energy_eV": 1.58, "mean_phonon_energy_meV": 39, "huang_rhys_factor": null, "classical_barrier_to_nonradiative_capture_eV": 1.53, "emission_peak_if_radiative_eV": 3.11, "emission_width_at_300_K_eV": 0.73}}, "structure": {"cell": {"a": 5.287, "c": 14.849}, "sites": [["Cd", "3a", 0, 0, 0], ["Sn", "3b", 0, 0, 0.5], ["F", "18f", 0.0158, 0.3109, 0.5775]], "relaxed_in": "r²SCAN", "starting_structure": "a calculated one from the Materials Project"}, "ground_state": {"method": "r²SCAN", "program": "our DFT code", "energy_above_hull_meV_per_atom": 0, "magnetic_order": "none"}, "notes_on_the_results": {"notes": ["Aligned by the mean electrostatic potential, HSE06's valence-band top lies 1.00 eV below r²SCAN's, and its conduction-band bottom 0.38 eV above r²SCAN's, whose gap is 4.87 eV with the supercell's settings. These values leave out spin–orbit coupling, which hardly changes the ground state's gap. Unless it is said below, a deep level stays put while those edges move, so its depth changes by that edge's shift.", "The level (+1/−1) takes more than one electron at once (negative U), and there the charge 0 lies 0.12 eV higher.", "At a charge of +1, its nearest Sn (at first 1.97 Å away) moves about 0.4 Å outwards, and its nearest Cd (at first 2.23 Å away) moves about 0.35 Å outwards. At a charge of −1, its nearest Sn (at first 1.97 Å away) moves about 0.5 Å inwards, and its nearest Cd (at first 2.23 Å away) moves about 0.6 Å inwards.", "At a charge of −1 the defect can capture a hole from the valence-band top, which frees 4.70 eV. The atoms then move, by 10.9 amu^½ Å in mass-weighted distance, and give 1.58 eV to phonons, so the emission peaks at 3.11 eV. Of that relaxation, 0.55 eV is the correction for the cell's size, mostly for the ions' polarisation beyond it. The motion and its forces are only those within the cell. By the forces that set off that motion, the phonons' mean energy is 39 meV, and so the Huang–Rhys factor is 41. That makes the band 0.58 eV wide at half its height in the cold, and 0.73 eV at 300 K. The two states' parabolas cross 1.5 eV up, which is the classical barrier to capture without light. Any error in HSE06's gap passes into these energies. This capture is at the level (0/−1), 4.70 eV above the valence-band top and 1.56 eV below the conduction-band bottom. That isn't among the levels above, since the state at a charge of 0 misses being stable by 0.12 eV where it comes nearest. In that state, with one unpaired electron and 50% of the atoms' spin on one Sn, its nearest Sn (at first 1.97 Å away) moves about 0.15 Å inwards, and its nearest Cd (at first 2.23 Å away) moves about 0.15 Å outwards. Stiff modes rule the phonons' mean energy, and far softer ones the atoms' motion, so that Huang–Rhys factor can't be trusted. The hole is taken from its band's edge, though by this method it first traps itself in this crystal, by 1.47 eV, which would lower the zero-phonon line by as much. In our tests in GaN, this method's emission peaks were 0.15 to 0.9 eV too low.", "F₂ is taken as no richer than at 1000 K and 1 bar, and all else is at 0 K. With the Fermi level less than 3.23 eV above the valence-band top its energy is below zero, so it would form until it had pushed the Fermi level back.", "HSE06 often makes so wide a gap too narrow, by a few tenths of an eV or, in the widest, by over 2 eV, so levels may lie further from one edge or both than is given, and one just inside the true gap may be missed. The edges' error also passes into the formation energies of charged states, and of those with a shallow or localised carrier."]}, "run_times": {"this_property": ["Our DFT code, r²SCAN single point (8 atoms, 98 k-points): 4 s on 4 vCPUs (AMD EPYC 9R45).", "Our DFT code, HSE06 single point with band energies (8 atoms, 50 k-points, bands at 1 k-point): 19 s on 16 vCPUs (AMD EPYC).", "Our DFT code, r²SCAN single point with band energies (8 atoms, 196 k-points, bands at 4 k-points): 7 s on 4 vCPUs (Intel Xeon).", "Our DFT code, r²SCAN DFPT Γ-point phonons, permittivity and Born charges with their ground state (8 atoms, 98 k-points, further k-points of its own for the field's response): 18 s on 16 vCPUs (AMD EPYC).", "pydefect, finite-size charge corrections, 7 runs: 2 s each on 4 vCPUs (AMD EPYC), summing to 14 s.", "Its runs, timed or not, include those on the perfect crystal, and any on an element, but not those behind its hull of competing phases."]}}